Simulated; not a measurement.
{"formula": "Sr2GaSbAs", "space_group": "P2_1/m", "property": "orbital make-up of the electronic states", "method": {"name": "r²SCAN+rVV10, with Löwdin's projections of the states", "program": "our DFT code", "known_error": "In our tests on 61 crystals, our DFT code and VASP agreed within 0.05 eV on a centre and 1 point on a share nine times in ten, but another choice of orbitals often changes a share by 10 to 60% of itself, and typically moves a centre by 0.1 eV, or by 0.3 for an early metal's d and 0.7 for a metal's p."}, "notes": ["Our DFT code projects the states on free atoms' orbitals, made orthogonal by Löwdin's method, and our own script averages over energy, so counts and shares are approximate.", "A shell's centre is the mean energy of the middle 80% of its filled states, over all its element's atoms, and its marks are the means around their 10% and 90% points. Its count includes its share of the bonds, so a formally empty shell has one too.", "Energies are from the Fermi level, and states are counted down to −17 eV. A shell may have gaps between its marks, so its centre is a mean and needn't be a level. Weight in a distant band can pull a mark far out, and the centre too.", "Densities of states are of both spins, and are converged to about 5%, except beside narrow peaks and in dips. Those at the Fermi level are averaged over about 0.1 eV, so beside a steep edge they take in its tail.", "The rest of the states lies in shells that aren't named, such as most elements' outer s, or in no orbital, as between the atoms. Most metals' empty p shells aren't projected on, so their neighbours' counts and shares take in part of that weight.", "The empty d shell of Sr is projected on for the shares, and not for the counts.", "The d shell of Sr is wide enough to take in part of the neighbours' states, so its weight at the Fermi level can be too high.", "These states are calculated without spin–orbit coupling, which would split Sb 5p."], "structure": {"cell": {"a": 7.442, "b": 4.428, "c": 9.806, "beta": 107.13}, "sites": [["Sr", "2e", 0.2118, 0.25, 0.4032], ["Sr", "2e", 0.2407, 0.25, 0.9842], ["Ga", "2e", 0.5047, 0.25, 0.7721], ["Sb", "2e", 0.7061, 0.25, 0.3098], ["As", "2e", 0.8353, 0.25, 0.814]], "relaxed_in": "r²SCAN+rVV10", "starting_structure": "a calculated one from the Alexandria database"}, "values": {"filled_shells": {"Ga 4s": {"electrons_per_atom": 1.2, "centre_eV": -7.21, "lower_mark_eV": -11.1, "upper_mark_eV": -3.8}, "Ga 4p": {"electrons_per_atom": 2.4, "centre_eV": null, "lower_mark_eV": null, "upper_mark_eV": -0.4}, "Sb 5s": {"electrons_per_atom": 1.6, "centre_eV": -9.56, "lower_mark_eV": -10.6, "upper_mark_eV": -5.4}, "Sb 5p": {"electrons_per_atom": 4.0, "centre_eV": -2.71, "lower_mark_eV": -5.3, "upper_mark_eV": -1.5}, "As 4s": {"electrons_per_atom": 1.7, "centre_eV": -10.65, "lower_mark_eV": -11.2, "upper_mark_eV": -6.9}, "As 4p": {"electrons_per_atom": 4.5, "centre_eV": -2.34, "lower_mark_eV": -4.4, "upper_mark_eV": -1.3}}, "states_at_the_fermi_level_per_eV_per_atom": 0.42, "mean_states_per_eV_per_atom_in_ranges_from_the_fermi_level": {"−1.5 to 0 eV": 0.24, "−0.3 to 0 eV": 0.37, "0 to 0.3 eV": 0.42, "0 to 1.5 eV": 0.36}, "shares_at_the_fermi_level_percent": {"Sr 4d": 35, "Ga 4p": 23, "Sb 5p": 15, "As 4p": 10, "Ga 4s": 6, "Sb 5s": 2, "the rest": 7}, "states_at_the_fermi_level_per_eV_per_atom_of_its_element": {"Sr 4d": 0.38, "Ga 4s": 0.13, "Ga 4p": 0.5, "Sb 5s": 0.052, "Sb 5p": 0.32, "As 4s": 0.007, "As 4p": 0.22}}, "ground_state": {"method": "r²SCAN+rVV10", "program": "our DFT code", "energy_above_hull_meV_per_atom": 120, "magnetic_order": "none"}, "notes_on_the_results": {"notes": ["Part of Ga 4p lies far down, among the s bands, which pull its lower mark down to −10.1 eV, and can pull its centre too, which comes out at −3.66 eV, so neither is given as a value.", "Within 1.5 eV of the Fermi level the density of states, per eV and atom and averaged over about 0.1 eV, is highest (0.76) at the lower end of that range. Within 1.5 eV of the Fermi level it is lowest (0.012) at −0.80 eV."]}, "run_times": {"this_property": ["Our DFT code, r²SCAN+rVV10 single point with density of states, 2 runs (10 atoms, 160 k-points, 945-point k-mesh for the density of states): 45 to 47 s each on 16 vCPUs (AMD EPYC).", "Of these, the runs added for the analysis of the shells (methods run: r²SCAN+rVV10) used 12 vCPU-minutes.", "Of these, the runs added for the analysis of the Fermi level (methods run: r²SCAN+rVV10) used 13 vCPU-minutes.", "A calculation may also rest on runs that weren't added for it."]}}